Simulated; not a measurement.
{"material": "amorphous Ti₀.₆Sc₀.₄O₁.₈ on InAs", "family": "amorphous insulators on silicon, germanium and other cubic channels", "design": {"channel": "InAs", "host": "Ti", "guest": "Sc", "share": 0.4, "nitrogen": 0}, "what": "one periodic stack of amorphous Ti₀.₆Sc₀.₄O₁.₈ and InAs(001), with two interfaces", "formula": "In48Sc22Ti33As40O111", "method": "A stack is periodic, with two abrupt interfaces on InAs(001), and has no native oxide, interlayer, hydrogen or fixed charge. Both of the channel's faces end in In. The insulator has just enough extra anions to take the electrons of the faces' cut bonds. The insulator was melted and quenched between the faces by the learned potential PET-MAD, with every mass set to 25 u, under restraints that keep the channel whole, its back bonds free of anions, the anions apart and the film unpolarised. Then r²SCAN relaxed it for up to about eight steps at one k-point, with the channel's inner planes held, and lined up the two sides by the potentials at their atoms. The insulator's edges are medians over 6 cells of the glass alone, which PET-MAD quenched and r²SCAN relaxed. They are from PBE0 with 1/ε∞ of exact exchange, in one snapshot of PET-MAD's zero-point and 300 K vibrations. The channel's edges are HSE06's at r²SCAN's lattice, with the valence edge raised as spin–orbit coupling raises r²SCAN's. The code is our DFT code, but for the channel's lattice and spin–orbit shift and the glass's ε∞, which are VASP's.", "check_against_measurements": {"summary": "This method failed its check, against internal photoemission from one group on 12 channels and photoemission from seven groups on silicon. Between channels, a change in the insulator's conduction edge over the channel's valence edge was 0.68 eV off (root mean square), where 0.5 was allowed and predicting no change gives 0.70. A change of insulator was 0.69 eV off for electrons, against 0.64, and 0.87 for holes, against 0.92. Without silica, both were about twice as far off as predicting no change. Against internal photoemission, the conduction edges of insulators other than silica lay 0.5 eV too low on silicon, on average, and 0.5 eV too high on germanium. Barriers for holes were 0.7 eV too high on average, and Al₂O₃'s and HfO₂'s on silicon 0.9 to 2.3 eV too high. Nine of the alloy channels weren't compared, SiGe among them. The channel's gap, which the barrier for electrons subtracts, is unchecked, as are the density, the permittivity and the bonds.", "properties": {}}, "caveats": ["The potential feels no long-range field, and it sets where the ions near the interface end up, and so the interface's dipole. Melting eight pairs again in r²SCAN moved their mean barriers by up to 0.7 eV, and the standard errors leave that out.", "A stack has a gap if r²SCAN gives it over 0.3 eV at its one k-point. The others are averaged in, and the mean is unsound if they are the majority.", "By our own rule, a cell is partly crystallised if its cations' strongest Bragg peak is over half a perfect crystal's. Glassy ones have 0.15 to 0.4 of it, and some lie between.", "The hybrid's gaps of these glasses can miss those of real films by about 2 eV either way. Silica's is 9.9 eV against a measured 8.9 (Afanas'ev and Stesmans, 2000)."], "this_stack": {"electron_barrier_ev": 2.294, "hole_barrier_ev": 2.417, "r2scan_gap_at_one_k_point_ev": 1.158}, "mean_of_all_stacks": {"electron_barrier_ev": 2.243, "hole_barrier_ev": 2.469, "percent_with_a_gap": 100.0}, "partly_crystallised": false, "strongest_bragg_peak_of_the_cations": 0.196, "mean_atom_of_the_channel_faces": {"bonds_to_insulator_anions": 2.312, "bonds_to_insulator_cations": 0.188, "bonds_along_the_face": 0.0, "share_with_under_four_bonds": 0.0}, "largest_force_left_ev_angstrom": 0.094, "quench_ps": 14.1, "structure_from_learned_potential": {"lattice_angstrom": [[12.219, 0.0, 0.0], [0.0, 12.219, 0.0], [0.0, 0.0, 32.052]], "sites_fractional": [["In", 0.9609, 0.9728, 0.4858], ["In", 0.2643, 0.2457, 0.4657], ["In", 0.999, 0.4642, 0.486], ["In", 0.2719, 0.7764, 0.4772], ["In", 0.5169, 0.9843, 0.4819], ["In", 0.7449, 0.2793, 0.4796], ["In", 0.502, 0.5272, 0.4812], ["In", 0.7369, 0.7537, 0.4665], ["As", 0.1259, 0.3755, 0.4286], ["As", 0.3892, 0.1076, 0.429], ["As", 0.116, 0.881, 0.4356], ["As", 0.3675, 0.6295, 0.4285], ["As", 0.6133, 0.3884, 0.4314], ["As", 0.8645, 0.1262, 0.4361], ["As", 0.6231, 0.8836, 0.4198], ["As", 0.8855, 0.6156, 0.436], ["In", 0.9942, 0.2447, 0.3834], ["In", 0.2472, 0.998, 0.3825], ["In", 0.0022, 0.7471, 0.3846], ["In", 0.2489, 0.5029, 0.3806], ["In", 0.5, 0.2485, 0.3823], ["In", 0.7565, 0.0085, 0.3797], ["In", 0.4964, 0.7475, 0.3797], ["In", 0.7533, 0.5024, 0.3832], ["As", 0.125, 0.125, 0.3336], ["As", 0.375, 0.375, 0.3336], ["As", 0.125, 0.625, 0.3336], ["As", 0.375, 0.875, 0.3336], ["As", 0.625, 0.125, 0.3336], ["As", 0.875, 0.375, 0.3336], ["As", 0.625, 0.625, 0.3336], ["As", 0.875, 0.875, 0.3336], ["In", 0.0, 0.0, 0.2859], ["In", 0.25, 0.25, 0.2859], ["In", 0.0, 0.5, 0.2859], ["In", 0.25, 0.75, 0.2859], ["In", 0.5, 0.0, 0.2859], ["In", 0.75, 0.25, 0.2859], ["In", 0.5, 0.5, 0.2859], ["In", 0.75, 0.75, 0.2859], ["As", 0.125, 0.375, 0.2383], ["As", 0.375, 0.125, 0.2383], ["As", 0.125, 0.875, 0.2383], ["As", 0.375, 0.625, 0.2383], ["As", 0.625, 0.375, 0.2383], ["As", 0.875, 0.125, 0.2383], ["As", 0.625, 0.875, 0.2383], ["As", 0.875, 0.625, 0.2383], ["In", 0.0, 0.25, 0.1906], ["In", 0.25, 0.0, 0.1906], ["In", 0.0, 0.75, 0.1906], ["In", 0.25, 0.5, 0.1906], ["In", 0.5, 0.25, 0.1906], ["In", 0.75, 0.0, 0.1906], ["In", 0.5, 0.75, 0.1906], ["In", 0.75, 0.5, 0.1906], ["As", 0.125, 0.125, 0.143], ["As", 0.375, 0.375, 0.143], ["As", 0.125, 0.625, 0.143], ["As", 0.375, 0.875, 0.143], ["As", 0.625, 0.125, 0.143], ["As", 0.875, 0.375, 0.143], ["As", 0.625, 0.625, 0.143], ["As", 0.875, 0.875, 0.143], ["In", 0.9929, 0.0056, 0.0954], ["In", 0.2459, 0.2515, 0.0941], ["In", 0.9978, 0.5046, 0.0937], ["In", 0.2433, 0.7535, 0.095], ["In", 0.5051, 0.0027, 0.0942], ["In", 0.7475, 0.2499, 0.0933], ["In", 0.501, 0.4998, 0.0962], ["In", 0.7487, 0.7529, 0.0904], ["As", 0.1177, 0.3763, 0.0462], ["As", 0.3811, 0.1319, 0.0476], ["As", 0.1092, 0.8753, 0.0481], ["As", 0.3749, 0.6279, 0.0504], ["As", 0.6187, 0.3752, 0.0467], ["As", 0.88, 0.1305, 0.0429], ["As", 0.6329, 0.8937, 0.04], ["As", 0.8783, 0.6259, 0.0393], ["In", 0.9961, 0.2594, 0.9906], ["In", 0.2487, 0.9975, 0.0082], ["In", 0.0019, 0.7603, 0.99], ["In", 0.2663, 0.4885, 0.0038], ["In", 0.4715, 0.2789, 0.9949], ["In", 0.7844, 0.0056, 0.9853], ["In", 0.4727, 0.7826, 0.0059], ["In", 0.762, 0.4766, 0.9982], ["O", 0.8143, 0.7637, 0.5912], ["Ti", 0.4787, 0.0153, 0.6739], ["O", 0.0893, 0.5717, 0.6938], ["O", 0.6337, 0.0066, 0.7822], ["Sc", 0.7135, 0.1811, 0.6684], ["Sc", 0.315, 0.3673, 0.9121], ["O", 0.3191, 0.6468, 0.9283], ["O", 0.0225, 0.7715, 0.6628], ["Sc", 0.5338, 0.8788, 0.778], ["O", 0.1968, 0.8247, 0.6209], ["O", 0.033, 0.4301, 0.5525], ["O", 0.0043, 0.9972, 0.7025], ["O", 0.4802, 0.0611, 0.8875], ["O", 0.809, 0.5775, 0.8382], ["Ti", 0.1218, 0.4549, 0.6018], ["O", 0.4421, 0.5827, 0.8049], ["O", 0.8109, 0.8609, 0.6811], ["Ti", 0.3172, 0.3264, 0.7346], ["O", 0.8134, 0.3684, 0.7967], ["O", 0.3886, 0.0905, 0.6433], ["O", 0.692, 0.8783, 0.913], ["O", 0.6592, 0.5343, 0.5785], ["Ti", 0.7667, 0.0785, 0.7862], ["Ti", 0.504, 0.1968, 0.8978], ["Ti", 0.1371, 0.117, 0.5542], ["O", 0.4375, 0.7645, 0.748], ["Ti", 0.5155, 0.8095, 0.6327], ["O", 0.7592, 0.0063, 0.5728], ["Ti", 0.3855, 0.945, 0.8651], ["O", 0.1388, 0.0971, 0.6415], ["O", 0.805, 0.1281, 0.9351], ["Sc", 0.1227, 0.1178, 0.7121], ["O", 0.5365, 0.5585, 0.7191], ["Ti", 0.7227, 0.5635, 0.8949], ["O", 0.7642, 0.4013, 0.875], ["O", 0.1249, 0.2946, 0.8192], ["Ti", 0.2705, 0.8541, 0.5742], ["O", 0.1843, 0.363, 0.643], ["O", 0.2432, 0.7394, 0.6986], ["O", 0.4168, 0.8667, 0.913], ["O", 0.4075, 0.8596, 0.5036], ["O", 0.1933, 0.4466, 0.9479], ["O", 0.2493, 0.8672, 0.8615], ["Ti", 0.8244, 0.8241, 0.91], ["O", 0.5361, 0.7091, 0.9532], ["Ti", 0.6738, 0.1571, 0.5603], ["O", 0.9986, 0.4377, 0.6361], ["O", 0.2298, 0.742, 0.5401], ["O", 0.6296, 0.8728, 0.5153], ["O", 0.675, 0.2073, 0.7846], ["O", 0.0508, 0.8541, 0.8154], ["O", 0.9923, 0.4476, 0.882], ["O", 0.1975, 0.4279, 0.8714], ["Ti", 0.7406, 0.8697, 0.5533], ["O", 0.4166, 0.2825, 0.8614], ["O", 0.6413, 0.2307, 0.8713], ["Sc", 0.558, 0.7927, 0.899], ["O", 0.2585, 0.4567, 0.5674], ["O", 0.2179, 0.9656, 0.7011], ["O", 0.0408, 0.0561, 0.8425], ["O", 0.4039, 0.5627, 0.6347], ["Sc", 0.1048, 0.939, 0.6518], ["O", 0.6104, 0.6597, 0.4917], ["O", 0.9388, 0.4523, 0.7154], ["O", 0.8291, 0.1833, 0.5508], ["O", 0.9504, 0.2503, 0.8551], ["O", 0.5913, 0.6883, 0.6509], ["O", 0.2285, 0.0028, 0.9375], ["Ti", 0.078, 0.3189, 0.8803], ["Sc", 0.1717, 0.5806, 0.9101], ["O", 0.9279, 0.9371, 0.8918], ["O", 0.4082, 0.3859, 0.6978], ["Sc", 0.1669, 0.4824, 0.8111], ["O", 0.1628, 0.1641, 0.9906], ["O", 0.8311, 0.8074, 0.8451], ["O", 0.7785, 0.3164, 0.6911], ["O", 0.8099, 0.6712, 0.9162], ["Sc", 0.5156, 0.7491, 0.5328], ["Ti", 0.9253, 0.9223, 0.8325], ["O", 0.6609, 0.3026, 0.5381], ["O", 0.43, 0.6007, 0.5338], ["O", 0.4218, 0.48, 0.8839], ["Ti", 0.8672, 0.9646, 0.7169], ["O", 0.3212, 0.8461, 0.9892], ["Ti", 0.4385, 0.4486, 0.8288], ["Sc", 0.84, 0.451, 0.6563], ["Ti", 0.3088, 0.8614, 0.7208], ["Ti", 0.0855, 0.3919, 0.6897], ["O", 0.37, 0.3429, 0.5016], ["O", 0.2144, 0.2299, 0.8872], ["O", 0.5766, 0.4053, 0.8131], ["O", 0.9513, 0.9355, 0.6173], ["O", 0.8099, 0.3739, 0.5992], ["O", 0.8235, 0.0595, 0.838], ["O", 0.3139, 0.0617, 0.8333], ["Sc", 0.4752, 0.5667, 0.9333], ["O", 0.3934, 0.2218, 0.7696], ["O", 0.411, 0.4322, 0.9681], ["O", 0.2641, 0.2246, 0.5751], ["Ti", 0.1446, 0.6822, 0.6632], ["Sc", 0.3282, 0.6069, 0.5822], ["O", 0.2555, 0.2166, 0.7031], ["O", 0.637, 0.7336, 0.779], ["O", 0.0105, 0.0268, 0.5438], ["Ti", 0.3501, 0.341, 0.5567], ["Ti", 0.6301, 0.3863, 0.5902], ["O", 0.7797, 0.0823, 0.72], ["O", 0.6387, 0.215, 0.6109], ["O", 0.1821, 0.4069, 0.7348], ["Sc", 0.2646, 0.1957, 0.6393], ["O", 0.1663, 0.5973, 0.6138], ["O", 0.9116, 0.1711, 0.7736], ["Ti", 0.0084, 0.575, 0.7476], ["O", 0.0127, 0.2087, 0.5818], ["Sc", 0.8774, 0.3094, 0.7387], ["O", 0.0407, 0.212, 0.9266], ["Sc", 0.1803, 0.9789, 0.8142], ["Ti", 0.0278, 0.177, 0.808], ["Ti", 0.8911, 0.4502, 0.8382], ["O", 0.5981, 0.6323, 0.8812], ["O", 0.9033, 0.6716, 0.7562], ["O", 0.6205, 0.7753, 0.5819], ["O", 0.1363, 0.6236, 0.772], ["O", 0.8089, 0.609, 0.6456], ["Ti", 0.9125, 0.3187, 0.564], ["O", 0.5779, 0.9453, 0.6383], ["Ti", 0.5157, 0.6474, 0.762], ["Sc", 0.7338, 0.2848, 0.9268], ["O", 0.4158, 0.8634, 0.6717], ["Sc", 0.5276, 0.1299, 0.7561], ["O", 0.0262, 0.2617, 0.7065], ["O", 0.1428, 0.1125, 0.7754], ["O", 0.8422, 0.8554, 0.508], ["Sc", 0.922, 0.1083, 0.8921], ["O", 0.9985, 0.4799, 0.7964], ["O", 0.8461, 0.345, 0.9693], ["O", 0.3178, 0.3991, 0.7976], ["Sc", 0.293, 0.2254, 0.8245], ["O", 0.8778, 0.359, 0.5072], ["O", 0.2536, 0.8646, 0.7759], ["O", 0.8473, 0.1261, 0.6368], ["O", 0.3621, 0.2182, 0.9421], ["O", 0.1797, 0.6229, 0.8502], ["Sc", 0.2656, 0.8095, 0.9314], ["O", 0.5835, 0.0993, 0.5223], ["O", 0.4902, 0.866, 0.8376], ["O", 0.8716, 0.8603, 0.9655], ["Sc", 0.1762, 0.745, 0.8117], ["Ti", 0.2124, 0.148, 0.9383], ["O", 0.4485, 0.9855, 0.7369], ["O", 0.6156, 0.4293, 0.6471], ["Ti", 0.6868, 0.3178, 0.826], ["O", 0.4073, 0.7824, 0.589], ["O", 0.6669, 0.4904, 0.9417], ["O", 0.153, 0.163, 0.5036], ["O", 0.5672, 0.1338, 0.6968], ["Ti", 0.6972, 0.6514, 0.6115], ["O", 0.4798, 0.3693, 0.5821], ["Ti", 0.8914, 0.81, 0.6383], ["O", 0.2284, 0.9928, 0.5607], ["O", 0.5835, 0.2409, 0.9475], ["Ti", 0.4926, 0.4932, 0.6703], ["Sc", 0.7923, 0.7054, 0.7987], ["O", 0.8564, 0.9364, 0.7741], ["Ti", 0.9034, 0.0806, 0.5904], ["O", 0.1109, 0.7208, 0.9419]]}, "structure_after_r2scan": {"lattice_angstrom": [[12.219, 0.0, 0.0], [0.0, 12.219, 0.0], [0.0, 0.0, 32.052]], "sites_fractional": [["In", 0.9622, 0.9689, 0.486], ["In", 0.2638, 0.2475, 0.4644], ["In", 0.0003, 0.4666, 0.4879], ["In", 0.2743, 0.7731, 0.478], ["In", 0.5171, 0.9816, 0.4837], ["In", 0.7486, 0.2775, 0.4803], ["In", 0.5044, 0.5245, 0.4819], ["In", 0.7376, 0.7516, 0.4664], ["As", 0.1239, 0.3774, 0.4288], ["As", 0.3905, 0.1071, 0.43], ["As", 0.1183, 0.8789, 0.436], ["As", 0.3697, 0.6269, 0.4293], ["As", 0.6155, 0.3861, 0.432], ["As", 0.8655, 0.1239, 0.437], ["As", 0.6226, 0.8833, 0.4206], ["As", 0.8869, 0.6146, 0.4364], ["In", 0.9941, 0.2437, 0.384], ["In", 0.2478, 0.9986, 0.3831], ["In", 0.0024, 0.747, 0.3848], ["In", 0.2492, 0.5026, 0.3809], ["In", 0.5002, 0.2482, 0.3828], ["In", 0.7561, 0.008, 0.3803], ["In", 0.4962, 0.7473, 0.3803], ["In", 0.7531, 0.5018, 0.3838], ["As", 0.125, 0.125, 0.3336], ["As", 0.375, 0.375, 0.3336], ["As", 0.125, 0.625, 0.3336], ["As", 0.375, 0.875, 0.3336], ["As", 0.625, 0.125, 0.3336], ["As", 0.875, 0.375, 0.3336], ["As", 0.625, 0.625, 0.3336], ["As", 0.875, 0.875, 0.3336], ["In", 0.0, 0.0, 0.2859], ["In", 0.25, 0.25, 0.2859], ["In", 0.0, 0.5, 0.2859], ["In", 0.25, 0.75, 0.2859], ["In", 0.5, 0.0, 0.2859], ["In", 0.75, 0.25, 0.2859], ["In", 0.5, 0.5, 0.2859], ["In", 0.75, 0.75, 0.2859], ["As", 0.125, 0.375, 0.2383], ["As", 0.375, 0.125, 0.2383], ["As", 0.125, 0.875, 0.2383], ["As", 0.375, 0.625, 0.2383], ["As", 0.625, 0.375, 0.2383], ["As", 0.875, 0.125, 0.2383], ["As", 0.625, 0.875, 0.2383], ["As", 0.875, 0.625, 0.2383], ["In", 0.0, 0.25, 0.1906], ["In", 0.25, 0.0, 0.1906], ["In", 0.0, 0.75, 0.1906], ["In", 0.25, 0.5, 0.1906], ["In", 0.5, 0.25, 0.1906], ["In", 0.75, 0.0, 0.1906], ["In", 0.5, 0.75, 0.1906], ["In", 0.75, 0.5, 0.1906], ["As", 0.125, 0.125, 0.143], ["As", 0.375, 0.375, 0.143], ["As", 0.125, 0.625, 0.143], ["As", 0.375, 0.875, 0.143], ["As", 0.625, 0.125, 0.143], ["As", 0.875, 0.375, 0.143], ["As", 0.625, 0.625, 0.143], ["As", 0.875, 0.875, 0.143], ["In", 0.9935, 0.0048, 0.0947], ["In", 0.2479, 0.2486, 0.0939], ["In", 0.9996, 0.5022, 0.0933], ["In", 0.2453, 0.7517, 0.0949], ["In", 0.5075, 0.0003, 0.0938], ["In", 0.7491, 0.2481, 0.093], ["In", 0.5018, 0.4992, 0.0961], ["In", 0.7498, 0.752, 0.0899], ["As", 0.1206, 0.373, 0.0461], ["As", 0.3827, 0.1283, 0.0477], ["As", 0.1105, 0.8718, 0.0485], ["As", 0.3764, 0.6267, 0.0501], ["As", 0.6197, 0.3731, 0.0469], ["As", 0.8804, 0.1288, 0.0426], ["As", 0.6359, 0.8925, 0.0392], ["As", 0.8803, 0.6242, 0.0393], ["In", 0.0004, 0.2552, 0.9906], ["In", 0.2508, 0.9925, 0.0082], ["In", 0.0063, 0.7558, 0.9902], ["In", 0.2692, 0.4866, 0.0036], ["In", 0.4743, 0.2749, 0.9953], ["In", 0.7862, 0.0026, 0.9843], ["In", 0.4753, 0.78, 0.0054], ["In", 0.7659, 0.4723, 0.9989], ["O", 0.8197, 0.7606, 0.5925], ["Ti", 0.4846, 0.009, 0.6744], ["O", 0.0944, 0.5677, 0.6948], ["O", 0.64, 0.9995, 0.7823], ["Sc", 0.7192, 0.1754, 0.6686], ["Sc", 0.3201, 0.3624, 0.9129], ["O", 0.3216, 0.6384, 0.9296], ["O", 0.0282, 0.769, 0.663], ["Sc", 0.539, 0.8724, 0.7794], ["O", 0.2043, 0.8214, 0.6211], ["O", 0.0363, 0.4274, 0.5536], ["O", 0.0119, 0.9935, 0.7027], ["O", 0.4853, 0.0549, 0.8904], ["O", 0.8153, 0.5732, 0.8394], ["Ti", 0.1269, 0.4507, 0.6024], ["O", 0.4463, 0.5777, 0.8057], ["O", 0.8178, 0.8602, 0.6808], ["Ti", 0.3235, 0.3212, 0.7359], ["O", 0.8187, 0.3631, 0.7974], ["O", 0.3934, 0.085, 0.6444], ["O", 0.6973, 0.8745, 0.9149], ["O", 0.6639, 0.5287, 0.5789], ["Ti", 0.7721, 0.0727, 0.7861], ["Ti", 0.5113, 0.1917, 0.8984], ["Ti", 0.142, 0.1137, 0.5536], ["O", 0.4422, 0.7584, 0.7497], ["Ti", 0.5212, 0.8043, 0.6329], ["O", 0.7641, 0.0029, 0.5725], ["Ti", 0.3898, 0.9395, 0.8675], ["O", 0.1458, 0.0953, 0.6433], ["O", 0.8101, 0.1254, 0.9356], ["Sc", 0.129, 0.1147, 0.7131], ["O", 0.5437, 0.554, 0.7197], ["Ti", 0.7288, 0.5595, 0.8955], ["O", 0.7701, 0.3958, 0.8753], ["O", 0.1315, 0.2888, 0.8202], ["Ti", 0.2757, 0.8504, 0.574], ["O", 0.1901, 0.3589, 0.6441], ["O", 0.2471, 0.7363, 0.6993], ["O", 0.422, 0.8588, 0.9147], ["O", 0.4079, 0.857, 0.5053], ["O", 0.1958, 0.4401, 0.9484], ["O", 0.2553, 0.8596, 0.8627], ["Ti", 0.8296, 0.8196, 0.9114], ["O", 0.5408, 0.7036, 0.9538], ["Ti", 0.6778, 0.153, 0.5608], ["O", 0.0058, 0.4333, 0.6375], ["O", 0.2333, 0.7376, 0.5409], ["O", 0.6313, 0.8709, 0.5162], ["O", 0.6799, 0.2007, 0.7855], ["O", 0.0563, 0.8488, 0.8171], ["O", 0.9988, 0.4435, 0.8826], ["O", 0.204, 0.4226, 0.8718], ["Ti", 0.7437, 0.8659, 0.5536], ["O", 0.4219, 0.2755, 0.8627], ["O", 0.6478, 0.2251, 0.8722], ["Sc", 0.5643, 0.788, 0.8996], ["O", 0.2632, 0.4527, 0.5685], ["O", 0.2253, 0.9621, 0.7017], ["O", 0.0464, 0.0509, 0.8434], ["O", 0.4097, 0.5577, 0.6358], ["Sc", 0.1143, 0.9369, 0.6523], ["O", 0.6129, 0.6572, 0.4923], ["O", 0.9441, 0.4476, 0.7164], ["O", 0.8343, 0.1795, 0.5504], ["O", 0.9559, 0.2455, 0.8553], ["O", 0.5982, 0.6848, 0.6514], ["O", 0.2356, 0.9987, 0.9374], ["Ti", 0.0837, 0.3135, 0.8807], ["Sc", 0.1725, 0.5725, 0.9098], ["O", 0.9313, 0.9332, 0.8928], ["O", 0.4147, 0.3795, 0.6988], ["Sc", 0.1738, 0.4769, 0.8109], ["O", 0.1621, 0.1544, 0.9907], ["O", 0.8361, 0.8019, 0.8462], ["O", 0.7855, 0.31, 0.6915], ["O", 0.8159, 0.6664, 0.9176], ["Sc", 0.5185, 0.7464, 0.5337], ["Ti", 0.9298, 0.9168, 0.8334], ["O", 0.6652, 0.2983, 0.5383], ["O", 0.4342, 0.5974, 0.5349], ["O", 0.4276, 0.4741, 0.8845], ["Ti", 0.875, 0.9605, 0.7175], ["O", 0.3222, 0.8403, 0.9894], ["Ti", 0.4448, 0.4435, 0.8295], ["Sc", 0.847, 0.4431, 0.6568], ["Ti", 0.3148, 0.8576, 0.7218], ["Ti", 0.0933, 0.3886, 0.6906], ["O", 0.3696, 0.3425, 0.501], ["O", 0.2186, 0.2259, 0.8882], ["O", 0.5832, 0.4005, 0.8139], ["O", 0.9612, 0.9352, 0.6169], ["O", 0.8168, 0.3678, 0.5995], ["O", 0.8295, 0.0537, 0.8381], ["O", 0.3177, 0.0558, 0.8354], ["Sc", 0.4763, 0.5627, 0.9341], ["O", 0.3987, 0.2145, 0.7705], ["O", 0.4138, 0.429, 0.969], ["O", 0.2679, 0.221, 0.5755], ["Ti", 0.1493, 0.6784, 0.6639], ["Sc", 0.3331, 0.6028, 0.5834], ["O", 0.2614, 0.2133, 0.7038], ["O", 0.6406, 0.7282, 0.7809], ["O", 0.0148, 0.0239, 0.5434], ["Ti", 0.353, 0.3368, 0.5562], ["Ti", 0.6328, 0.3817, 0.5904], ["O", 0.7875, 0.0786, 0.7209], ["O", 0.6441, 0.2114, 0.6114], ["O", 0.1892, 0.4038, 0.7363], ["Sc", 0.2717, 0.193, 0.6399], ["O", 0.172, 0.5929, 0.6149], ["O", 0.9179, 0.1668, 0.7744], ["Ti", 0.0129, 0.5698, 0.7484], ["O", 0.0181, 0.2048, 0.5819], ["Sc", 0.8839, 0.3049, 0.7393], ["O", 0.0437, 0.209, 0.9269], ["Sc", 0.1854, 0.9733, 0.8153], ["Ti", 0.0338, 0.1715, 0.8087], ["Ti", 0.8968, 0.4451, 0.839], ["O", 0.6044, 0.6279, 0.8818], ["O", 0.9086, 0.6672, 0.7576], ["O", 0.6261, 0.7704, 0.5821], ["O", 0.141, 0.6186, 0.7728], ["O", 0.811, 0.5989, 0.6458], ["Ti", 0.9173, 0.3139, 0.5637], ["O", 0.5831, 0.9407, 0.6383], ["Ti", 0.5211, 0.6419, 0.7629], ["Sc", 0.738, 0.2844, 0.9277], ["O", 0.4232, 0.8572, 0.6727], ["Sc", 0.5334, 0.1231, 0.7565], ["O", 0.033, 0.2586, 0.7079], ["O", 0.1497, 0.1069, 0.7765], ["O", 0.8441, 0.8507, 0.5085], ["Sc", 0.9263, 0.104, 0.8923], ["O", 0.0046, 0.4736, 0.7971], ["O", 0.8507, 0.3418, 0.9704], ["O", 0.3246, 0.3918, 0.7987], ["Sc", 0.2988, 0.2187, 0.8253], ["O", 0.8821, 0.3566, 0.5072], ["O", 0.2583, 0.8598, 0.7766], ["O", 0.8526, 0.1219, 0.6367], ["O", 0.3651, 0.2142, 0.9439], ["O", 0.1873, 0.6163, 0.8504], ["Sc", 0.2687, 0.8007, 0.9316], ["O", 0.5822, 0.0944, 0.5252], ["O", 0.4958, 0.8637, 0.8394], ["O", 0.8767, 0.8572, 0.9666], ["Sc", 0.1823, 0.7396, 0.8124], ["Ti", 0.2185, 0.1436, 0.939], ["O", 0.4543, 0.9789, 0.7376], ["O", 0.617, 0.4209, 0.6474], ["Ti", 0.6928, 0.3121, 0.8266], ["O", 0.4122, 0.7772, 0.5896], ["O", 0.6744, 0.4829, 0.9418], ["O", 0.1576, 0.1621, 0.5034], ["O", 0.5742, 0.1258, 0.6974], ["Ti", 0.7033, 0.6463, 0.6118], ["O", 0.4831, 0.3646, 0.5812], ["Ti", 0.8994, 0.8118, 0.6376], ["O", 0.2326, 0.9895, 0.561], ["O", 0.5875, 0.2383, 0.9482], ["Ti", 0.4975, 0.487, 0.6712], ["Sc", 0.797, 0.6999, 0.7998], ["O", 0.8645, 0.931, 0.7746], ["Ti", 0.9088, 0.0777, 0.59], ["O", 0.1136, 0.7139, 0.9421]]}, "definitions": "The barrier for holes is the channel's valence edge less the insulator's, and that for electrons is the insulator's conduction edge less the channel's. By our own rule, the glass's valence edge passes over one filled level for every 20 anions, which in oxides usually puts it 0.2 to 0.7 eV under the highest, and with nitrogen can put it further. Its conduction edge passes over up to as many empty levels that are spread over fewer than ten atoms.", "run_times": ["r²SCAN and HSE06 on the channel's crystal in our DFT code (8 atoms): 52 s on 16 vCPUs (AMD EPYC).", "melt, quench and vibrations of the glass with PET-MAD, 6 runs (112 atoms): 1,436 to 2,249 s each on 4 vCPUs (AMD EPYC, Intel Xeon).", "r²SCAN relaxation of the glass in our DFT code, 6 runs (112 atoms): 162 to 376 s each on 16 vCPUs (AMD EPYC, Intel Xeon).", "levels of the glass in our DFT code, once with HSE06 and twice with dielectric-dependent PBE0, 6 runs (112 atoms): 349 to 673 s each on 16 vCPUs (AMD EPYC, Intel Xeon).", "melt and quench of the insulator on the channel with PET-MAD, 10 runs (254 atoms): 807 to 1,622 s each on 16 vCPUs (AMD EPYC, Intel Xeon).", "r²SCAN relaxation of the stack in our DFT code, 10 runs (254 atoms): 302 to 685 s each on 16 vCPUs (AMD EPYC, Intel Xeon)."]}